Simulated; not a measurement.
{"formula": "LiTa3O8", "space_group": "P2_1/c", "property": "infrared spectrum", "method": {"name": "r²SCAN, from the harmonic vibrations at Γ and the Born charges", "program": "dft", "known_error": "In our tests of r²SCAN on 200 measured infrared and Raman lines of 41 crystals, half of the frequencies were within 1.6% and nine in ten within 7%, soft ones worst, but no intensity was compared with a measurement."}, "notes": ["By symmetry, the optical modes are 36Ag + 36Bg, seen in Raman spectra alone; and 35Au + 34Bu, seen in infrared spectra alone.", "Only a few kinds of bond are examined in naming a mode's motion, so it may also stretch others.", "The lines are at their harmonic, transverse frequencies. Stability away from Γ wasn't calculated. Intensities are areas, averaged over directions and for a mole of the formula as it's written. A relative one has the largest as 100, and is null where symmetry forbids the line. Brackets give the direction of the field that is absorbed. Only the main shares of the kinetic energy are given.", "The values leave out spin–orbit coupling.", "The remaining notes are on the crystal's structure and ground state.", "In a wide-gap oxide of Ti, V, Nb, Ta, Mo or W, the gap in r²SCAN is typically 0 to 15% below the measured edge of absorption, by our tests."], "caution": "Some of these results are doubtful; see the notes after them.", "values": {"infrared_active_lines": 69, "strongest_line_cm-1": 240, "its_intensity_km_per_mol": 2046, "total_intensity_km_per_mol": 17401, "highest_polar_longitudinal_frequency_cm-1": 927, "lines": [{"frequency_cm-1": 49, "symmetry": "Bg", "relative_intensity": null, "raman_active": true, "kinetic_energy": "Ta 87%"}, {"frequency_cm-1": 50, "symmetry": "Ag", "relative_intensity": null, "raman_active": true, "kinetic_energy": "Ta 85%"}, {"frequency_cm-1": 58, "symmetry": "Au (∥ b)", "relative_intensity": 0, "raman_active": false, "kinetic_energy": "Ta 87%"}, {"frequency_cm-1": 70, "symmetry": "Bg", "relative_intensity": null, "raman_active": true, "kinetic_energy": "Ta 92%"}, {"frequency_cm-1": 71, "symmetry": "Bu (⊥ b)", "relative_intensity": 3, "raman_active": false, "kinetic_energy": "Ta 91%"}, {"frequency_cm-1": 72, "symmetry": "Ag", "relative_intensity": null, "raman_active": true, "kinetic_energy": "Ta 92%"}, {"frequency_cm-1": 91, "symmetry": "Bg", "relative_intensity": null, "raman_active": true, "kinetic_energy": "Ta 87%"}, {"frequency_cm-1": 104, "symmetry": "Ag", "relative_intensity": null, "raman_active": true, "kinetic_energy": "Ta 92%"}, {"frequency_cm-1": 104, "symmetry": "Bu (⊥ b)", "relative_intensity": 2, "raman_active": false, "kinetic_energy": "Ta 85%"}, {"frequency_cm-1": 107, "symmetry": "Bg", "relative_intensity": null, "raman_active": true, "kinetic_energy": "Ta 84%, O 16%"}, {"frequency_cm-1": 108, "symmetry": "Au (∥ b)", "relative_intensity": 0, "raman_active": false, "kinetic_energy": "Ta 88%"}, {"frequency_cm-1": 118, "symmetry": "Ag", "relative_intensity": null, "raman_active": true, "kinetic_energy": "Ta 85%"}, {"frequency_cm-1": 118, "symmetry": "Bg", "relative_intensity": null, "raman_active": true, "kinetic_energy": "Ta 89%"}, {"frequency_cm-1": 122, "symmetry": "Au (∥ b)", "relative_intensity": 0, "raman_active": false, "kinetic_energy": "Ta 88%"}, {"frequency_cm-1": 129, "symmetry": "Ag", "relative_intensity": null, "raman_active": true, "kinetic_energy": "Ta 83%"}, {"frequency_cm-1": 137, "symmetry": "Bu (⊥ b)", "relative_intensity": 5, "raman_active": false, "kinetic_energy": "Ta 84%"}, {"frequency_cm-1": 139, "symmetry": "Au (∥ b)", "relative_intensity": 5, "raman_active": false, "kinetic_energy": "Ta 84%, O 15%"}, {"frequency_cm-1": 146, "symmetry": "Bg", "relative_intensity": null, "raman_active": true, "kinetic_energy": "Ta 81%"}, {"frequency_cm-1": 148, "symmetry": "Ag", "relative_intensity": null, "raman_active": true, "kinetic_energy": "Ta 65%, O 28%"}, {"frequency_cm-1": 155, "symmetry": "Bu (⊥ b)", "relative_intensity": 1, "raman_active": false, "kinetic_energy": "Ta 84%, O 15%"}, {"frequency_cm-1": 156, "symmetry": "Au (∥ b)", "relative_intensity": 0, "raman_active": false, "kinetic_energy": "Ta 71%, O 26%"}, {"frequency_cm-1": 166, "symmetry": "Ag", "relative_intensity": null, "raman_active": true, "kinetic_energy": "Ta 74%, O 24%"}, {"frequency_cm-1": 166, "symmetry": "Bu (⊥ b)", "relative_intensity": 2, "raman_active": false, "kinetic_energy": "Ta 78%, O 21%"}, {"frequency_cm-1": 168, "symmetry": "Bg", "relative_intensity": null, "raman_active": true, "kinetic_energy": "Ta 75%, O 25%"}, {"frequency_cm-1": 168, "symmetry": "Au (∥ b)", "relative_intensity": 0, "raman_active": false, "kinetic_energy": "Ta 87%"}, {"frequency_cm-1": 170, "symmetry": "Ag", "relative_intensity": null, "raman_active": true, "kinetic_energy": "Ta 81%"}, {"frequency_cm-1": 178, "symmetry": "Bu (⊥ b)", "relative_intensity": 19, "raman_active": false, "kinetic_energy": "Ta 58%, O 40%"}, {"frequency_cm-1": 179, "symmetry": "Au (∥ b)", "relative_intensity": 0, "raman_active": false, "kinetic_energy": "Ta 80%, O 17%"}, {"frequency_cm-1": 179, "symmetry": "Bg", "relative_intensity": null, "raman_active": true, "kinetic_energy": "Ta 62%, O 36%"}, {"frequency_cm-1": 187, "symmetry": "Au (∥ b)", "relative_intensity": 0, "raman_active": false, "kinetic_energy": "Ta 62%, O 30%"}, {"frequency_cm-1": 190, "symmetry": "Ag", "relative_intensity": null, "raman_active": true, "kinetic_energy": "Ta 73%, O 26%"}, {"frequency_cm-1": 192, "symmetry": "Bg", "relative_intensity": null, "raman_active": true, "kinetic_energy": "Ta 46%, O 31%, Li 23%"}, {"frequency_cm-1": 198, "symmetry": "Bu (⊥ b)", "relative_intensity": 3, "raman_active": false, "kinetic_energy": "Ta 76%, O 22%"}, {"frequency_cm-1": 199, "symmetry": "Bg", "relative_intensity": null, "raman_active": true, "kinetic_energy": "O 82%, Ta 16%"}, {"frequency_cm-1": 205, "symmetry": "Bu (⊥ b)", "relative_intensity": 23, "raman_active": false, "kinetic_energy": "O 75%, Ta 24%"}, {"frequency_cm-1": 210, "symmetry": "Bg", "relative_intensity": null, "raman_active": true, "kinetic_energy": "Li 37%, Ta 32%, O 31%"}, {"frequency_cm-1": 213, "symmetry": "Bu (⊥ b)", "relative_intensity": 37, "raman_active": false, "kinetic_energy": "Li 81%, O 17%"}, {"frequency_cm-1": 214, "symmetry": "Ag", "relative_intensity": null, "raman_active": true, "kinetic_energy": "Li 64%, O 20%, Ta 16%"}, {"frequency_cm-1": 220, "symmetry": "Au (∥ b)", "relative_intensity": 4, "raman_active": false, "kinetic_energy": "Li 72%, O 15%"}, {"frequency_cm-1": 222, "symmetry": "Bu (⊥ b)", "relative_intensity": 2, "raman_active": false, "kinetic_energy": "O 78%"}, {"frequency_cm-1": 227, "symmetry": "Au (∥ b)", "relative_intensity": 5, "raman_active": false, "kinetic_energy": "O 68%, Ta 19%"}, {"frequency_cm-1": 236, "symmetry": "Ag", "relative_intensity": null, "raman_active": true, "kinetic_energy": "O 83%"}, {"frequency_cm-1": 236, "symmetry": "Bu (⊥ b)", "relative_intensity": 33, "raman_active": false, "kinetic_energy": "O 84%"}, {"frequency_cm-1": 240, "symmetry": "Au (∥ b)", "relative_intensity": 100, "raman_active": false, "kinetic_energy": "O 83%"}, {"frequency_cm-1": 243, "symmetry": "Ag", "relative_intensity": null, "raman_active": true, "kinetic_energy": "O 53%, Li 35%"}, {"frequency_cm-1": 248, "symmetry": "Bg", "relative_intensity": null, "raman_active": true, "kinetic_energy": "Li 63%, O 29%"}, {"frequency_cm-1": 249, "symmetry": "Au (∥ b)", "relative_intensity": 2, "raman_active": false, "kinetic_energy": "O 85%"}, {"frequency_cm-1": 260, "symmetry": "Bg", "relative_intensity": null, "raman_active": true, "kinetic_energy": "O 51%, Li 43%"}, {"frequency_cm-1": 260, "symmetry": "Ag", "relative_intensity": null, "raman_active": true, "kinetic_energy": "O 68%, Li 24%"}, {"frequency_cm-1": 260, "symmetry": "Au (∥ b)", "relative_intensity": 9, "raman_active": false, "kinetic_energy": "O 61%, Li 31%"}, {"frequency_cm-1": 261, "symmetry": "Bu (⊥ b)", "relative_intensity": 17, "raman_active": false, "kinetic_energy": "Li 57%, O 40%"}, {"frequency_cm-1": 264, "symmetry": "Ag", "relative_intensity": null, "raman_active": true, "kinetic_energy": "O 56%, Li 28%, Ta 16%"}, {"frequency_cm-1": 272, "symmetry": "Bu (⊥ b)", "relative_intensity": 9, "raman_active": false, "kinetic_energy": "O 59%, Li 29%"}, {"frequency_cm-1": 273, "symmetry": "Au (∥ b)", "relative_intensity": 12, "raman_active": false, "kinetic_energy": "O 78%"}, {"frequency_cm-1": 274, "symmetry": "Bg", "relative_intensity": null, "raman_active": true, "kinetic_energy": "O 85%"}, {"frequency_cm-1": 279, "symmetry": "Ag", "relative_intensity": null, "raman_active": true, "kinetic_energy": "O 80%, Li 15%"}, {"frequency_cm-1": 280, "symmetry": "Au (∥ b)", "relative_intensity": 3, "raman_active": false, "kinetic_energy": "O 68%, Li 28%"}, {"frequency_cm-1": 283, "symmetry": "Bg", "relative_intensity": null, "raman_active": true, "kinetic_energy": "O 63%, Li 21%, Ta 16%"}, {"frequency_cm-1": 288, "symmetry": "Ag", "relative_intensity": null, "raman_active": true, "kinetic_energy": "O 92%"}, {"frequency_cm-1": 303, "symmetry": "Bu (⊥ b)", "relative_intensity": 25, "raman_active": false, "kinetic_energy": "O 64%, Li 21%"}, {"frequency_cm-1": 307, "symmetry": "Ag", "relative_intensity": null, "raman_active": true, "kinetic_energy": "O 62%, Li 31%"}, {"frequency_cm-1": 308, "symmetry": "Bu (⊥ b)", "relative_intensity": 25, "raman_active": false, "kinetic_energy": "Li 51%, O 36%"}, {"frequency_cm-1": 313, "symmetry": "Bg", "relative_intensity": null, "raman_active": true, "kinetic_energy": "O 72%, Li 21%"}, {"frequency_cm-1": 314, "symmetry": "Au (∥ b)", "relative_intensity": 3, "raman_active": false, "kinetic_energy": "O 87%"}, {"frequency_cm-1": 317, "symmetry": "Au (∥ b)", "relative_intensity": 3, "raman_active": false, "kinetic_energy": "Li 49%, O 48%"}, {"frequency_cm-1": 318, "symmetry": "Bu (⊥ b)", "relative_intensity": 4, "raman_active": false, "kinetic_energy": "O 95%"}, {"frequency_cm-1": 320, "symmetry": "Bg", "relative_intensity": null, "raman_active": true, "kinetic_energy": "O 52%, Li 39%"}, {"frequency_cm-1": 330, "symmetry": "Ag", "relative_intensity": null, "raman_active": true, "kinetic_energy": "O 63%, Li 34%"}, {"frequency_cm-1": 333, "symmetry": "Au (∥ b)", "relative_intensity": 20, "raman_active": false, "kinetic_energy": "O 69%, Li 24%"}, {"frequency_cm-1": 339, "symmetry": "Ag", "relative_intensity": null, "raman_active": true, "kinetic_energy": "O 77%"}, {"frequency_cm-1": 342, "symmetry": "Bg", "relative_intensity": null, "raman_active": true, "kinetic_energy": "O 84%"}, {"frequency_cm-1": 344, "symmetry": "Bu (⊥ b)", "relative_intensity": 4, "raman_active": false, "kinetic_energy": "O 76%"}, {"frequency_cm-1": 349, "symmetry": "Au (∥ b)", "relative_intensity": 0, "raman_active": false, "kinetic_energy": "O 91%"}, {"frequency_cm-1": 356, "symmetry": "Bu (⊥ b)", "relative_intensity": 0, "raman_active": false, "kinetic_energy": "O 91%"}, {"frequency_cm-1": 365, "symmetry": "Au (∥ b)", "relative_intensity": 0, "raman_active": false, "kinetic_energy": "O 90%"}, {"frequency_cm-1": 368, "symmetry": "Bg", "relative_intensity": null, "raman_active": true, "kinetic_energy": "O 94%"}, {"frequency_cm-1": 369, "symmetry": "Ag", "relative_intensity": null, "raman_active": true, "kinetic_energy": "O 97%"}, {"frequency_cm-1": 376, "symmetry": "Bg", "relative_intensity": null, "raman_active": true, "kinetic_energy": "O 96%"}, {"frequency_cm-1": 384, "symmetry": "Ag", "relative_intensity": null, "raman_active": true, "kinetic_energy": "O 95%"}, {"frequency_cm-1": 387, "symmetry": "Bu (⊥ b)", "relative_intensity": 4, "raman_active": false, "kinetic_energy": "O 92%"}, {"frequency_cm-1": 398, "symmetry": "Ag", "relative_intensity": null, "raman_active": true, "kinetic_energy": "O 91%"}, {"frequency_cm-1": 400, "symmetry": "Au (∥ b)", "relative_intensity": 0, "raman_active": false, "kinetic_energy": "O 88%"}, {"frequency_cm-1": 401, "symmetry": "Bg", "relative_intensity": null, "raman_active": true, "kinetic_energy": "O 92%"}, {"frequency_cm-1": 407, "symmetry": "Bu (⊥ b)", "relative_intensity": 5, "raman_active": false, "kinetic_energy": "O 98%"}, {"frequency_cm-1": 414, "symmetry": "Au (∥ b)", "relative_intensity": 0, "raman_active": false, "kinetic_energy": "O 93%"}, {"frequency_cm-1": 419, "symmetry": "Ag", "relative_intensity": null, "raman_active": true, "kinetic_energy": "O 89%"}, {"frequency_cm-1": 421, "symmetry": "Ag", "relative_intensity": null, "raman_active": true, "kinetic_energy": "O 87%"}, {"frequency_cm-1": 422, "symmetry": "Au (∥ b)", "relative_intensity": 0, "raman_active": false, "kinetic_energy": "O 81%"}, {"frequency_cm-1": 422, "symmetry": "Bg", "relative_intensity": null, "raman_active": true, "kinetic_energy": "O 97%"}, {"frequency_cm-1": 424, "symmetry": "Bu (⊥ b)", "relative_intensity": 7, "raman_active": false, "kinetic_energy": "O 91%"}, {"frequency_cm-1": 426, "symmetry": "Bg", "relative_intensity": null, "raman_active": true, "kinetic_energy": "O 81%"}, {"frequency_cm-1": 436, "symmetry": "Au (∥ b)", "relative_intensity": 0, "raman_active": false, "kinetic_energy": "O 97%"}, {"frequency_cm-1": 437, "symmetry": "Bg", "relative_intensity": null, "raman_active": true, "kinetic_energy": "O 94%", "motion": "stretches Ta–O"}, {"frequency_cm-1": 439, "symmetry": "Bu (⊥ b)", "relative_intensity": 21, "raman_active": false, "kinetic_energy": "O 92%"}, {"frequency_cm-1": 448, "symmetry": "Ag", "relative_intensity": null, "raman_active": true, "kinetic_energy": "O 93%"}, {"frequency_cm-1": 452, "symmetry": "Bu (⊥ b)", "relative_intensity": 39, "raman_active": false, "kinetic_energy": "O 93%"}, {"frequency_cm-1": 455, "symmetry": "Bg", "relative_intensity": null, "raman_active": true, "kinetic_energy": "O 97%"}, {"frequency_cm-1": 464, "symmetry": "Au (∥ b)", "relative_intensity": 0, "raman_active": false, "kinetic_energy": "O 84%"}, {"frequency_cm-1": 466, "symmetry": "Bu (⊥ b)", "relative_intensity": 15, "raman_active": false, "kinetic_energy": "O 94%"}, {"frequency_cm-1": 466, "symmetry": "Ag", "relative_intensity": null, "raman_active": true, "kinetic_energy": "O 88%"}, {"frequency_cm-1": 472, "symmetry": "Bg", "relative_intensity": null, "raman_active": true, "kinetic_energy": "O 91%"}, {"frequency_cm-1": 492, "symmetry": "Bg", "relative_intensity": null, "raman_active": true, "kinetic_energy": "O 83%", "motion": "stretches Ta–O"}, {"frequency_cm-1": 493, "symmetry": "Bu (⊥ b)", "relative_intensity": 5, "raman_active": false, "kinetic_energy": "O 90%", "motion": "stretches Ta–O"}, {"frequency_cm-1": 507, "symmetry": "Au (∥ b)", "relative_intensity": 6, "raman_active": false, "kinetic_energy": "O 95%", "motion": "stretches Ta–O"}, {"frequency_cm-1": 510, "symmetry": "Ag", "relative_intensity": null, "raman_active": true, "kinetic_energy": "O 93%", "motion": "stretches Ta–O"}, {"frequency_cm-1": 520, "symmetry": "Bu (⊥ b)", "relative_intensity": 35, "raman_active": false, "kinetic_energy": "O 89%", "motion": "stretches Ta–O"}, {"frequency_cm-1": 536, "symmetry": "Bg", "relative_intensity": null, "raman_active": true, "kinetic_energy": "O 97%", "motion": "stretches Ta–O"}, {"frequency_cm-1": 541, "symmetry": "Ag", "relative_intensity": null, "raman_active": true, "kinetic_energy": "O 98%", "motion": "stretches Ta–O"}, {"frequency_cm-1": 545, "symmetry": "Au (∥ b)", "relative_intensity": 52, "raman_active": false, "kinetic_energy": "O 97%", "motion": "stretches Ta–O"}, {"frequency_cm-1": 551, "symmetry": "Ag", "relative_intensity": null, "raman_active": true, "kinetic_energy": "O 96%", "motion": "stretches Ta–O"}, {"frequency_cm-1": 555, "symmetry": "Au (∥ b)", "relative_intensity": 6, "raman_active": false, "kinetic_energy": "O 96%", "motion": "stretches Ta–O"}, {"frequency_cm-1": 572, "symmetry": "Bu (⊥ b)", "relative_intensity": 85, "raman_active": false, "kinetic_energy": "O 96%", "motion": "stretches Ta–O"}, {"frequency_cm-1": 578, "symmetry": "Bg", "relative_intensity": null, "raman_active": true, "kinetic_energy": "O 98%", "motion": "stretches Ta–O"}, {"frequency_cm-1": 581, "symmetry": "Bu (⊥ b)", "relative_intensity": 30, "raman_active": false, "kinetic_energy": "O 97%", "motion": "stretches Ta–O"}, {"frequency_cm-1": 601, "symmetry": "Ag", "relative_intensity": null, "raman_active": true, "kinetic_energy": "O 97%", "motion": "stretches Ta–O"}, {"frequency_cm-1": 604, "symmetry": "Au (∥ b)", "relative_intensity": 33, "raman_active": false, "kinetic_energy": "O 97%", "motion": "stretches Ta–O"}, {"frequency_cm-1": 617, "symmetry": "Bg", "relative_intensity": null, "raman_active": true, "kinetic_energy": "O 96%", "motion": "stretches Ta–O"}, {"frequency_cm-1": 624, "symmetry": "Au (∥ b)", "relative_intensity": 25, "raman_active": false, "kinetic_energy": "O 97%", "motion": "stretches Ta–O"}, {"frequency_cm-1": 624, "symmetry": "Ag", "relative_intensity": null, "raman_active": true, "kinetic_energy": "O 97%", "motion": "stretches Ta–O"}, {"frequency_cm-1": 631, "symmetry": "Bu (⊥ b)", "relative_intensity": 20, "raman_active": false, "kinetic_energy": "O 96%", "motion": "stretches Ta–O"}, {"frequency_cm-1": 639, "symmetry": "Bu (⊥ b)", "relative_intensity": 29, "raman_active": false, "kinetic_energy": "O 97%", "motion": "stretches Ta–O"}, {"frequency_cm-1": 641, "symmetry": "Au (∥ b)", "relative_intensity": 0, "raman_active": false, "kinetic_energy": "O 96%", "motion": "stretches Ta–O"}, {"frequency_cm-1": 643, "symmetry": "Ag", "relative_intensity": null, "raman_active": true, "kinetic_energy": "O 96%", "motion": "stretches Ta–O"}, {"frequency_cm-1": 652, "symmetry": "Au (∥ b)", "relative_intensity": 4, "raman_active": false, "kinetic_energy": "O 97%", "motion": "stretches Ta–O"}, {"frequency_cm-1": 653, "symmetry": "Bg", "relative_intensity": null, "raman_active": true, "kinetic_energy": "O 95%", "motion": "stretches Ta–O"}, {"frequency_cm-1": 662, "symmetry": "Bg", "relative_intensity": null, "raman_active": true, "kinetic_energy": "O 93%", "motion": "stretches Ta–O"}, {"frequency_cm-1": 671, "symmetry": "Ag", "relative_intensity": null, "raman_active": true, "kinetic_energy": "O 94%", "motion": "stretches Ta–O"}, {"frequency_cm-1": 681, "symmetry": "Bu (⊥ b)", "relative_intensity": 37, "raman_active": false, "kinetic_energy": "O 94%", "motion": "stretches Ta–O"}, {"frequency_cm-1": 694, "symmetry": "Ag", "relative_intensity": null, "raman_active": true, "kinetic_energy": "O 92%", "motion": "stretches Ta–O"}, {"frequency_cm-1": 702, "symmetry": "Bg", "relative_intensity": null, "raman_active": true, "kinetic_energy": "O 93%", "motion": "stretches Ta–O"}, {"frequency_cm-1": 818, "symmetry": "Au (∥ b)", "relative_intensity": 1, "raman_active": false, "kinetic_energy": "O 97%", "motion": "stretches Ta–O"}, {"frequency_cm-1": 826, "symmetry": "Ag", "relative_intensity": null, "raman_active": true, "kinetic_energy": "O 99%", "motion": "stretches Ta–O"}, {"frequency_cm-1": 828, "symmetry": "Bg", "relative_intensity": null, "raman_active": true, "kinetic_energy": "O 96%", "motion": "stretches Ta–O"}, {"frequency_cm-1": 837, "symmetry": "Bu (⊥ b)", "relative_intensity": 5, "raman_active": false, "kinetic_energy": "O 99%", "motion": "stretches Ta–O"}, {"frequency_cm-1": 846, "symmetry": "Bg", "relative_intensity": null, "raman_active": true, "kinetic_energy": "O 98%", "motion": "stretches Ta–O"}, {"frequency_cm-1": 853, "symmetry": "Bu (⊥ b)", "relative_intensity": 0, "raman_active": false, "kinetic_energy": "O 97%", "motion": "stretches Ta–O"}, {"frequency_cm-1": 863, "symmetry": "Au (∥ b)", "relative_intensity": 0, "raman_active": false, "kinetic_energy": "O 96%", "motion": "stretches Ta–O"}, {"frequency_cm-1": 897, "symmetry": "Au (∥ b)", "relative_intensity": 0, "raman_active": false, "kinetic_energy": "O 95%", "motion": "stretches Ta–O"}, {"frequency_cm-1": 901, "symmetry": "Ag", "relative_intensity": null, "raman_active": true, "kinetic_energy": "O 97%", "motion": "stretches Ta–O"}, {"frequency_cm-1": 920, "symmetry": "Bu (⊥ b)", "relative_intensity": 2, "raman_active": false, "kinetic_energy": "O 98%", "motion": "stretches Ta–O"}, {"frequency_cm-1": 925, "symmetry": "Bg", "relative_intensity": null, "raman_active": true, "kinetic_energy": "O 98%", "motion": "stretches Ta–O"}]}, "structure": {"cell": {"a": 7.463, "b": 5.045, "c": 15.269, "beta": 107.26}, "sites": [["Li", "4e", 0.237, 0.2438, 0.0786], ["Ta", "4e", 0.0105, 0.7405, 0.1627], ["Ta", "4e", 0.2517, 0.7431, 0.4225], ["Ta", "4e", 0.498, 0.7387, 0.1666], ["O", "4e", 0.0005, 0.0634, 0.0983], ["O", "4e", 0.0854, 0.5882, 0.7844], ["O", "4e", 0.1477, 0.0652, 0.4513], ["O", "4e", 0.2345, 0.6003, 0.1545], ["O", "4e", 0.2769, 0.085, 0.8455], ["O", "4e", 0.3544, 0.6059, 0.5392], ["O", "4e", 0.4182, 0.0669, 0.2182], ["O", "4e", 0.4605, 0.5785, 0.8985]], "relaxed_in": "r²SCAN", "starting_structure": "a calculated one from the Materials Cloud three-dimensional crystals database, as copied in the data set Massive Atomic Diversity"}, "ground_state": {"method": "r²SCAN", "program": "dft", "energy_above_hull_meV_per_atom": 0, "magnetic_order": "none"}, "notes_on_the_results": {"notes": ["The second strongest line, at 572 cm⁻¹, is 85% as strong as the strongest, so a small error could make them change places.", "The Born charges, as means over directions and each element's atoms, are 1.31 for Li, 6.65 for Ta and −2.66 for O. A line's dipole needn't follow from the mean Born charges, since their principal values run from 5.23 to 8.50 for Ta and from −5.49 to −1.03 for O."]}, "run_times": {"this_property": ["r²SCAN DFPT Γ-point phonons, permittivity and Born charges with their ground state (48 atoms, 18 k-points, further k-points of its own for the field's response): 3.0 min on 16 vCPUs (AMD EPYC)."]}}